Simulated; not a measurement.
{"formula": "BaAu2In2", "space_group": "C2/m", "property": "relaxed structure and formation energy", "method": {"name": "r²SCAN", "program": "dft", "known_error": "On alloys and other crystals with few anions or none in our tests, it missed measured formation enthalpies by 0.05 eV per atom and volumes by 1.5% on average. Its competing phases and elements may have used any of our builds. Put on one zero, their energies agreed within 0.13 meV per atom in nine of ten, but about one magnetic run in fifty ended in another state."}, "notes": ["A learned potential took the relaxation's first steps, and DFT finished it. No distortion of lower symmetry was looked for, except any that an order of spins or orbitals brings, so the crystal may be unstable against one.", "The values with spin–orbit coupling rest on a further run, with no atom moved. All the others leave it out.", "The hull is built from a list of measured and predicted phases of these elements, in the same method. Most of those were relaxed by a learned potential and then loosely by DFT, which in a few left the potential's cell as it was.", "In our tests the cohesive energies of 22 transition metals missed by 0.4 eV per atom on average, and a compound carries its elements' errors in proportion.", "The states at the Fermi level are averaged over about 0.1 eV.", "The formation energy is relative to bcc Ba, fcc Au and tetragonal In."], "structure": {"cell": {"a": 7.283, "b": 7.088, "c": 6.217, "beta": 122.77}, "sites": [["Ba", "2a", 0, 0, 0], ["Au", "4h", 0, 0.2067, 0.5], ["In", "4i", 0.3924, 0, 0.7155]], "relaxed_in": "r²SCAN", "before_relaxation": {"source": "a calculated one from the Alexandria database", "space_group": "C2/m", "cell": {"a": 7.512, "b": 7.113, "c": 6.332, "beta": 124.82}, "sites": [["Ba", "2a", 0, 0, 0], ["Au", "4h", 0, 0.2092, 0.5], ["In", "4i", 0.3924, 0, 0.7159]]}}, "values": {"formation_energy_eV_per_atom": -0.619, "energy_above_hull_meV_per_atom": 39, "cohesive_energy_eV_per_atom": 3.36, "band_gap_eV": 0.0, "states_at_fermi_level_per_eV_per_atom": 0.51, "unenhanced_sommerfeld_coefficient_mJ_per_K2_per_mol_of_atoms": 1.2, "density_g_per_cm3": 9.36, "volume_Å3_per_atom": 26.99, "magnetic_order": "none", "formation_energy_with_spin_orbit_eV_per_atom": -0.624, "band_gap_with_spin_orbit_eV": 0.0, "states_at_fermi_level_with_spin_orbit_per_eV_per_atom": 0.5, "dimensions_of_bonding": 3, "is_polar": false, "nearest_neighbours_Å": {"Au–In": 2.8, "Ba–Au": 3.44}, "neighbours": {"Ba": "8 Au (4 at 3.44 and 4 at 3.87 Å) and 8 In (4 at 3.77 and 4 at 3.85 Å)", "Au": "4 In (2 at 2.80 and 2 at 2.82 Å), 1 Au at 2.93 Å and 4 Ba (2 at 3.44 and 2 at 3.87 Å) [2 more Au at 3.69 Å]", "In": "4 Au (2 at 2.80 and 2 at 2.82 Å), 1 In at 3.00 Å and 4 Ba (2 at 3.77 and 2 at 3.85 Å) [1 more In at 3.77 Å]"}, "lowest_mixture_of_other_formulas": [{"formula": "BaAu3In3", "space_group": "Pmmn", "share_of_atoms": 0.467, "formation_energy_eV_per_atom": -0.584, "structure_is_by_analogy": true}, {"formula": "BaAuIn3", "space_group": "I4mm", "share_of_atoms": 0.333, "formation_energy_eV_per_atom": -0.616, "structure_is_by_analogy": true}, {"formula": "BaAu2", "space_group": "P6/mmm", "share_of_atoms": 0.2, "formation_energy_eV_per_atom": -0.816, "structure_is_from": "the Materials Project"}], "energy_above_that_mixture_meV_per_atom": 22}, "measured": ["Measured on BaIn2Au2 (Pnma): volume 25.51 Å³/atom (293 K, diffraction)."], "notes_on_the_results": {"notes": ["The crystal lies 39 meV per atom above another structure of this formula, a measured one (COD 4308151) in space group Pnma. That structure has a formation energy of −0.658 eV per atom and 26.2 Å³ per atom, and is listed with 20 atoms in its primitive cell. On its own mesh of k-points, that structure's gap is zero in r²SCAN.", "No lower state came from starting with parallel spins."]}, "run_times": {"relaxation_and_ground_state": ["The learned potential PET-MAD, first guess at the structure, which DFT may not use (5 atoms): 10 s on 4 vCPUs (AMD EPYC).", "r²SCAN single point, 5 runs (5 atoms): from 13 s (245 k-points, light settings) to 35 s (704 k-points) on 4 vCPUs (Intel Xeon), summing to 1.9 min.", "r²SCAN relaxation, 2 runs (5 atoms): 17 s (288 k-points, 7 steps) and 25 s (704 k-points, 5 steps) on 16 vCPUs (Intel Xeon).", "r²SCAN single point with band energies (5 atoms, 360 k-points, bands at 490 k-points): 16 s on 16 vCPUs (Intel Xeon).", "r²SCAN single point with density of states (5 atoms, 128 k-points, 1,024-point k-mesh for the density of states): 38 s on 4 vCPUs (Intel Xeon).", "r²SCAN+SOC single point with density of states (5 atoms, 128 k-points, 1,024-point k-mesh for the density of states): 33 s on 16 vCPUs (Intel Xeon).", "Together these used 35 vCPU-minutes."]}}